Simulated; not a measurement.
{"formula": "BaEu2CoO5", "space_group": "Immm", "property": "magnetic moments under pressure", "method": {"name": "r²SCAN+U (U = 2.3 eV on Co), from cells of slightly less and more volume with the shape and atoms relaxed, at 0 K", "program": "dft", "known_error": "In our tests of r²SCAN on three strongly magnetic metals, the net moment's fall with pressure was within 12% of the measured one in two of them, but three times too small in YFe₂, and in 29 crystals whose d ln m/d ln V was 1 or more, another meta-GGA found no magnetic order in half, and typically differed by a factor of two in the rest."}, "notes": ["The remaining notes are on the crystal's structure and ground state.", "r²SCAN can make the volume of a compound of divalent Eu 5% too small. It also binds trivalent Eu too weakly, by about 0.6 eV for each Eu atom beyond its usual error, in our test against measurement.", "r²SCAN+U can choose the wrong magnetic order, or give one to a crystal that really has none."], "caution": "The crystal's structure or ground state is in some doubt; see the notes after the results.", "structure": {"cell": {"a": 3.778, "b": 5.888, "c": 11.607}, "sites": [["Ba", "2a", 0, 0, 0], ["Eu", "4j", 0.5, 0, 0.295], ["Co", "2c", 0.5, 0.5, 0], ["O", "2d", 0.5, 0, 0.5], ["O", "8l", 0, 0.2405, 0.3568]], "relaxed_in": "r²SCAN+U (U = 2.3 eV on Co)", "starting_structure": "a calculated one from the Materials Project"}, "values": {"log_moment_slope_with_log_volume": 0.08, "hydrostatic_bulk_modulus_GPa": 130}, "ground_state": {"method": "r²SCAN+U", "program": "dft", "energy_above_hull_meV_per_atom": 0, "magnetic_order": "ferromagnetic", "kind_of_order_is_decided_in_this_method": false}, "notes_on_the_results": {"notes": ["With 2% less and more volume (steps of 0.02 in ln V), and the shape and atoms relaxed, in the same magnetic order, the pressure changes by +2.73 and −2.49 GPa, which is a bulk modulus of 130 GPa. Each 1% of volume changes a by 0.31%, b by 0.37% and c by 0.33%.", "The integral of the spin density's size, which is 1.71 μB per atom, changes by −0.14% when squeezed and by +0.16% when stretched, so d ln m/d ln V is 0.08. The net moment doesn't change.", "The remaining notes are on the crystal's structure and ground state.", "Its Eu has a moment of about 6 μB, which marks it as trivalent, or nearly so. The real trivalent ion has no moment in its ground state, since its orbital moment, which is left out here, cancels its spin. r²SCAN+U also puts its one empty majority-spin 4f level at or just above the Fermi level, which closes any real gap or makes it far too narrow.", "The magnetic order is undecided, since the lowest states are too close to rank with confidence.", "r²SCAN puts europium's filled 4f states too high, which often closes a gap, and then makes its magnetic order unreliable. In that functional the crystal's electrons nearly fill whole bands, so the real one may well be a semiconductor."]}, "run_times": {"this_property": ["r²SCAN+U relaxation in a fixed cell, 6 runs (9 atoms, 648 k-points, spin-polarised): from 17 s (1 step) to 40 s (4 steps) on 16 vCPUs (AMD EPYC), summing to 3.1 min."]}}